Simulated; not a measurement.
{"film": "amorphous In–Ga–Zn oxide (In:Ga:Zn = 10:1:1)", "defect": "one Cl in place of an O", "series": "Cl atoms in place of O in amorphous In–Ga–Zn oxide (In:Ga:Zn = 10:1:1), from site to site", "method": "Plane-wave PAW DFT in our DFT code, at the one k-point (¼, ¼, ¼) and at the film's own fixed lattice. r²SCAN found the structures, with the middle of a smooth cutoff at 330 eV in the searches and then at 540 eV. HSE06, DD-PBE0 and HISS are single points at those structures, at 510 eV. DD-PBE0 has 1/ε∞ = 0.25 of exact exchange, by the film's calculated ε∞, and HISS is a double range-separated hybrid. An even number of electrons was relaxed without spin, and then tested for a lower magnetic state in r²SCAN, but not in the hybrids. \"HSE06, relaxed\" is no single point, but has each structure converged again in HSE06. At each charge DFT relaxed starting structures about the site. Where a first round of those gave a form of the wanted sort, with an even number of electrons, a learned potential proposed more. The lowest form of that sort was taken, which needn't be the lowest in the cell. Where hops were searched, it then settled, step by step, into any lower minimum that it reaches with its charge kept, either over less than 0.2 eV or, if that minimum is no hop away, by a way no higher than its lowest hop. The film wasn't annealed about it. At +1 it's the ion Cl⁻ at the chosen O's site, or within 2.5 Å of it. At −1, r²SCAN searched for a form that traps two further electrons on metals, of which one lies within 4.2 Å of that site or of the ion. Where there is none, or the level (+1/−1) lies over the conduction edge, it's a shallow donor as far as this search shows, and any such trap is at most metastable. Its starts had the ion at or beside its site, so that form and level are for an ion that has had no time to diffuse away. Parting into a neutral vacancy and a distant ion is often lower, and is estimated apart, where both were calculated. That adds the vacancy's formation energy to that of the added ion that is its cell's lowest in r²SCAN, with no interaction or barrier. Charge 0 wasn't searched, since all three traps of one electron that we tested gave it to the band in a larger cell. A formation energy has the Fermi level at the same method's conduction edge, counts Cl from ½Cl₂ and O from ½O₂ at rest, and has Kumagai and Oba's correction for a charge's images. A level (q/q′) is the Fermi level at which those charges' lowest forms tie. Unless they say otherwise, levels are counted from the same method's conduction edge in the perfect cell, with its atoms at rest, so a positive one is in the band. The valence edge is that cell's highest filled level, and a level under it means that the holes would rather be in the band. Two charges' forms may lie at different places, and what is calculated from both then includes the energy of that move. The edges are from a 2×2×2 mesh through Γ. Electrons that spread over more than a quarter of the atoms are the band's, and give no value. Atoms' charges and spins, lengths and harmonic wavenumbers are r²SCAN's, the last with all but the defect's own atoms held. A free energy adds the ideal gases, those atoms' modes and an O₂'s spin states, less the chosen O's three modes for each O of the film that those atoms include or replace, and no other change in the film's vibrations or edges. To see whether the glass itself had relaxed, each of r²SCAN's forms was undone and relaxed, which can miss a gain. A form one hop away wasn't, and may include one. It's the end of a hop that was recorded, and others may end lower. In, Ga and Zn count as bonded to O, F or N within 2.65, 2.35 and 2.5 Å, and to Cl within 0.35 more. Two anions are bonded within 2.1 Å, or 2.3 with Cl. A metal's count of O leaves out an added O₂. Its bond to O is broken or made if it passes that length by 0.15 Å on both sides. Coordinates are in Å from the middle of the defect's anions, or from the O that has most of a lone hole, as are a form's distances to the chosen site and to other forms. The film's change leaves out any atom that is added or taken out, with its bonds.", "film's_making": "The film is modelled by 7 cubic, periodic and stoichiometric cells of 177 atoms, with no surface and no hydrogen of their own. A learned potential cooled each from a melt, at 30 K/ps from 1,900 to 700 K, at no pressure. Most compositions were cooled more slowly, but those like this one then tend to crystallise. 1 more of this film's cells was dropped for beginning to crystallise. r²SCAN relaxed the cells to zero pressure, though a cube keeps a shear stress of about 1 GPa, and aged them: it put a vacancy (neutral, and +2) or a proton at each O, or a hydride beside each metal atom, relaxed, undid that and relaxed again, and kept any form that was over 0.04 eV lower with no O–O or metal–metal bond. A wider search can still find lower ones. A sputtered or ALD film isn't made so, and its structure may differ.", "known_errors": "At 30 sites of ten such defects in three compositions, r²SCAN's search was repeated with up to twice the starts and other random shakes. Of their 55 forms, 51 kept their energy within 0.05 eV. The other four differed by 0.3 to 0.5 eV (20 to 35% of r²SCAN's mean gap), two each way, so a search can miss a lower form. The two that fell were among the five traps beside F or Cl, so the level (+1/−1) may well be too high, there by 0.15 eV. In cells four times as large, relaxed again in r²SCAN at the lower cutoff and with no new search, 55 formation energies moved by 0.13 eV, and 39 levels by 0.12 (root mean squares; both about 9% of that gap). Those of charged added O, of two holes and of two trapped electrons moved by up to 0.5. At the same structures, 16 r²SCAN levels differed in VASP by 0.04 eV, and 47 formation energies by 0.08 (root mean squares; 3 and 6% of that gap). At 15 sites this defect's formation energy at +1 was higher there, by 0.13 eV (9%) on average, for a reason that we haven't traced. From each method's conduction edge, 27 two-electron levels of added O, and of N, F or Cl in an O's place, lay on average 0.60 eV higher in r²SCAN than in the RPA with G₀W₀'s edge, and 0.42 higher in HSE06 (20 and 14% of G₀W₀'s gap). DD-PBE0's and HISS's differed from the RPA's by 2 and 4% of it (root mean squares).", "lab_check": "No energy or level of this defect in an amorphous film was compared with a measurement, so those and their trends with composition are unchecked. In crystals, the enthalpies of making ZnCl₂, GaCl₃ and InCl₃ from their metals' oxides and Cl₂, with O₂ given off, were compared with measured ones, at 298 K and with r²SCAN's harmonic modes. HSE06's were 0.06 eV off for each Cl (a root mean square; 25% of these small enthalpies), within our bar of 0.2 eV, r²SCAN's 28%, DD-PBE0's 24% and HISS's 9%. HSE06's changes between metals were off by 12% of the measured changes, within our bar of 50%. None has dispersion, which would lower these open crystals, so errors may cancel there. HSE06's gap of amorphous InGaZnO₄ is 21% under measured ones, and DD-PBE0's and HISS's are 8 to 9% over.", "cell": {"atoms": "In60 Ga6 Zn6 O105", "side_Å": 13.36, "film's_density_g/cm³": 6.57}, "site": "cell 4, site 117 (In3), an O that was chosen at random, apart from its cell's others", "that_O_in_the_perfect_film": {"its_metals_(and_how_many_O_each_has)": "In at 2.01 Å (4 O), In at 2.12 Å (6 O), In at 2.14 Å (5 O)", "Bader_charge_e": -1.28, "electron's_potential_energy_over_the_mean_at_O_eV": 0.16, "atoms_within_3.5_Å_of_it_xyz": "O 0.00 0.00 0.00; In -1.24 1.40 0.75; In 1.10 -1.47 1.06; In 1.40 0.67 -1.48; O 2.19 -1.21 -0.85; O 2.15 2.01 -0.03; O -2.26 1.62 -1.00; In -1.89 0.04 -2.29; O -0.02 0.57 -2.96; O 0.19 -3.02 -0.52; O -0.54 -1.94 2.40; O -2.42 0.50 2.13; O -0.20 2.99 1.56; O -2.55 -1.73 -1.60"}, "cell's_gap_eV": {"r²SCAN": 1.03, "HSE06": 2.08, "DD-PBE0": 2.76, "HISS": 2.98, "HSE06, relaxed": 2.14}, "calculated_static_permittivity_in_the_correction": 14.6, "charges": [{"charge": "+1", "starting_structures": "24", "it_is": "a chloride ion", "its_anions": [{"atom": "Cl", "its_metals_(and_how_many_O_each_has)": "In at 2.50 Å (5 O), In at 2.64 Å (4 O)", "Bader_charge_e": -0.64}], "from_the_chosen_site_Å": 0.63, "film's_change": {"furthest_move": "In by 1.96 Å", "move_over_0.5_Å": "2 In, 5 O and 1 Zn", "bonds_broken": "5 In–O and 1 Zn–O", "bonds_made": "3 In–O and 1 Zn–O"}, "atoms_within_3.5_Å_xyz": "Cl 0.00 0.00 0.00; In 1.49 -1.87 0.73; In 1.71 0.49 -1.95; O -1.88 1.51 -1.70; O -2.75 -0.90 0.91; O 2.44 -1.41 -1.22; O 0.19 2.86 1.14; O -0.27 -2.44 1.92; O 2.49 1.81 -0.54; In -1.27 2.89 -0.31; In -1.68 -0.28 -2.69; O 0.28 0.04 -3.33; Ga -1.79 -1.56 2.38", "its_own_atoms'_wavenumbers_cm⁻¹": [255, 209, 122], "formation_energy_eV": {"r²SCAN": 0.64, "HSE06": 0.89, "DD-PBE0": 1.19, "HISS": 1.34, "HSE06, relaxed": 0.91}, "of_which_the_images'_correction_in_r²SCAN_eV": 0.05, "to_add_for_a_free_energy_eV": {"against": "1 bar of Cl₂ and 0.2 bar of O₂"}}, {"charge": "−1", "starting_structures": "42, of which 31 shared their charge with a band, or had no bond to hold it", "it_is": "a chloride ion, with two electrons trapped near it", "its_anions": [{"atom": "Cl", "its_metals_(and_how_many_O_each_has)": "In at 2.48 Å (5 O), In at 2.63 Å (4 O), In at 2.66 Å (3 O)", "Bader_charge_e": -0.65}], "trapped_electrons": {"of_the_highest_filled_level": "In with 3 O has 25% (and gains 0.70 e), In with 5 O has 12% (and gains 0.32 e)", "closest_of_those_metals": "In–In at 2.76 Å, against 3.40 in the perfect film"}, "from_the_chosen_site_Å": 0.94, "film's_change": {"furthest_move": "In by 1.20 Å", "move_over_0.5_Å": "1 In and 3 O", "bonds_broken": "1 In–O", "bonds_made": "3 In–O"}, "atoms_within_3.5_Å_xyz": "Cl 0.00 0.00 0.00; In 1.11 -2.18 0.41; In 1.33 0.35 -2.25; In -2.18 1.43 0.54; O 2.15 1.70 -0.91; O -2.74 -0.56 1.01; O 1.99 -1.59 -1.54; O -2.41 1.06 -1.55; O -0.65 -2.69 1.62; O 2.66 -1.25 1.71; Ga 1.66 3.06 0.26; Ga -2.07 -1.75 2.21", "its_own_atoms'_wavenumbers_cm⁻¹": [288, 223, 80], "trapped_electrons'_Kohn–Sham_level_from_the_conduction_edge_eV": {"r²SCAN": -0.04, "HSE06": -0.53, "DD-PBE0": -1.17, "HISS": -1.01, "HSE06, relaxed": -0.74}, "formation_energy_eV": {"r²SCAN": 2.79, "HSE06": 2.81, "DD-PBE0": 2.51, "HISS": 2.69, "HSE06, relaxed": 2.75}, "of_which_the_images'_correction_in_r²SCAN_eV": 0.09, "to_add_for_a_free_energy_eV": {"against": "1 bar of Cl₂ and 0.2 bar of O₂"}}], "between_the_charges'_forms_in_r²SCAN_Å": {"+1 and −1": 0.6}, "levels_from_the_conduction_edge_eV": {"(+1/−1)": {"r²SCAN": 1.08, "HSE06": 0.96, "DD-PBE0": 0.66, "HISS": 0.68, "HSE06, relaxed": 0.92}}, "stablest_of_these_charges_at_the_conduction_edge,_before_any_hop": {"r²SCAN": "+1", "HSE06": "+1", "DD-PBE0": "+1", "HISS": "+1", "HSE06, relaxed": "+1"}, "those_methods_agree_on_it": true, "formation_energy_of_this_site's_bare_vacancy,_before_any_settling_elsewhere,_by_charge_eV": {"+2": {"r²SCAN": 2.65, "HSE06": 2.88, "DD-PBE0": 3.51, "HISS": 4.11, "HSE06, relaxed": 2.95}, "0": {"r²SCAN": 2.77, "HSE06": 2.6, "DD-PBE0": 2.62, "HISS": 3.07, "HSE06, relaxed": 2.59}}, "energy_of_filling_it_from_½Cl₂,_with_electrons_at_the_conduction_edge_eV": {"from charge 0 to +1": {"r²SCAN": -2.13, "HSE06": -1.71, "DD-PBE0": -1.43, "HISS": -1.73, "HSE06, relaxed": -1.68}, "from charge +2 to +1": {"r²SCAN": -2.01, "HSE06": -2.0, "DD-PBE0": -2.32, "HISS": -2.77, "HSE06, relaxed": -2.04}}, "if_it_parts_into_that_vacancy_and_a_distant_ion": {"added_ions_compared_in_this_cell": 1, "formation_energy_of_the_lowest_at_−1_eV": {"r²SCAN": -0.76, "HSE06": -0.66, "DD-PBE0": -0.99, "HISS": -1.35, "HSE06, relaxed": -0.7}, "its_sum_with_the_neutral_vacancy's_eV": {"r²SCAN": 2.01, "HSE06": 1.94, "DD-PBE0": 1.63, "HISS": 1.72, "HSE06, relaxed": 1.9}, "that_sum_over_the_searched_form_at_−1_eV": {"r²SCAN": -0.78, "HSE06": -0.88, "DD-PBE0": -0.88, "HISS": -0.97, "HSE06, relaxed": -0.85}, "level_(+1/−1)_with_that_sum,_from_the_conduction_edge_eV": {"r²SCAN": 0.69, "HSE06": 0.52, "DD-PBE0": 0.22, "HISS": 0.19, "HSE06, relaxed": 0.49}}, "notes": ["At charge +1, this is the form into which it settled while its hops were searched, 0.26 eV under the first search's lowest in r²SCAN. ", "At charge +1, the film doesn't go back once the defect is undone, but in r²SCAN stays 1.19 eV over where it began.", "At charge −1, in r²SCAN, the highest filled level lies over the conduction edge or within 0.3 eV of it, so in a larger cell the band may take its electrons.", "In r²SCAN, HSE06, DD-PBE0, HISS and relaxed HSE06 it's a shallow donor here, unless the ion can leave its site behind, and this form at −1 is at most metastable."], "note_on_the_runs": "A run of rough relaxations has up to four, with the time of all and the steps of the longest.", "run_times": ["rough r²SCAN relaxations of a search, in our DFT code, 36 runs (177 atoms): 107 to 2,950 s each on 4 vCPUs (AMD EPYC, Intel Xeon).", "relaxations with a learned potential, and not DFT (177 atoms): 8 s on one shared H100.", "r²SCAN relaxation and single point, in our DFT code, 4 runs (177 atoms): 329 to 521 s each on 8 vCPUs (AMD EPYC, Intel Xeon).", "single points in HSE06, DD-PBE0, HISS, with the search for lower states, in our DFT code, 3 runs (177 atoms): 41 to 84 s each on one H100.", "HSE06 relaxation and single point, in our DFT code, 3 runs (177 atoms): 27 to 41 s each on one H100.", "r²SCAN force constants by finite differences, in our DFT code, 4 runs (177 atoms): 302 to 508 s each on 8 vCPUs (AMD EPYC, Intel Xeon).", "the molecule Cl₂ in each method, with its modes, in our DFT code (2 atoms): 186 s on 8 vCPUs (Intel Xeon).", "the molecule O₂ in each method, in our DFT code (2 atoms): 82 s on one H200.", "rough r²SCAN relaxations of a search, in our DFT code (177 atoms): 9 s on one H200.", "r²SCAN relaxation and single point, in our DFT code (177 atoms): 12 s on one H200.", "single points in HSE06, DD-PBE0, HISS, with the search for lower states, in our DFT code (177 atoms): 42 s on one H200.", "HSE06 relaxation and single point, in our DFT code (177 atoms): 24 s on one H200.", "single points in r²SCAN, HSE06, DD-PBE0, HISS, with the search for lower states, in our DFT code (177 atoms): 141 s on one H200.", "single points in HSE06, with the search for lower states, in our DFT code (177 atoms): 43 s on one H200."]}